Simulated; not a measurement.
{"title": "On bare CoO(100), TiCl₄ converts the oxide: one Co atom leaves with Cl ligands, and the rest of the reagent stays", "sort": "conversion", "process": "A model of a step in thermal atomic layer etching. Materials and reagents are varied systematically, so this pair needn't be a known or workable etch.", "surface": "bare CoO(100). The reacting atom is one of the top Co atoms, chosen for its low coordination. It starts with 5 O as neighbours.", "notation": "Each energy is that of its equation's right side less the left, so it's negative where energy is released. What isn't in square brackets is a gas.", "series": [{"series": "On oxides, TiCl₄ converts the oxide: a metal atom leaves with Cl ligands, and the rest of the reagent stays", "what_changes": "the surface", "here": "bare CoO(100)"}, {"series": "On the (100) face of a rock-salt oxide, TiCl₄ converts the oxide: a metal atom leaves with Cl ligands, and the rest of the reagent stays", "what_changes": "the compound", "here": "CoO"}, {"series": "On bare CoO(100), a reagent converts the oxide: one Co atom leaves with Cl ligands, and the rest of the reagent stays", "what_changes": "the reagent", "here": "TiCl₄"}, {"series": "On bare CoO(100), MCl₄ converts the oxide: one Co atom leaves with Cl ligands, and the rest of the reagent stays", "what_changes": "the central atom M", "here": "Ti"}], "method": {"slab": "The slab was cut from the crystal, at r²SCAN+rVV10's lattice, as a stoichiometric and nonpolar one whose ending the learned potential PET-MAD chose. Both its sides were relaxed in r²SCAN+rVV10 before its lowest atoms were held. Its ions start in high spin, in an antiferromagnetic order. The searches for lower electronic states keep that order, and no Hubbard U is used. For this record DFT relaxed all but the 32 held atoms of the slab's 128 (Co₆₄O₆₄), in a periodic cell of 11.94 by 12.27 Å at 76° (1.42 nm²) that is 25 Å high.", "dft": "Plane-wave PAW DFT in our DFT code, with a cutoff of 570 eV (around which the plane waves fade out), the Γ point alone, Gaussian smearing of 0.02 eV and a dipole correction. Each gas is one molecule in a box, at the same cutoff. Structures were converged on r²SCAN+rVV10's own forces, to 0.03 eV/Å unless a doubt says otherwise, by our optimiser, in which a learned potential only chooses the next point. Each energy is then a single point with a search for lower electronic states, magnetic ones included. The values in HSE06-D3(BJ), rev-vdW-DF2 and RPBE are such single points on r²SCAN+rVV10's structures, and not those methods' own minima or saddles. RPBE has no dispersion term, so can put a state that dispersion binds, as it does a large adsorbed molecule, far too high.", "search": "Each changed surface was searched with the potential PET-MAD-S 1.6, learned from r²SCAN without spin, with D3(BJ) added, in 432 relaxations from random starts, short hot dynamics, ligands placed anew and hops of anions. That potential was shown Mg in place of Co. The lowest forms were then annealed and ranked again by a second learned potential, for further starts. Only forms in which every ligand is whole and bonded to some metal atom or the new centre, and no other metal atom has moved by over 1.6 Å, were counted. Those counts include a deeper search, from new starts and with more moves of anions, for the surface with 1 Ti in place of its Co atom, and 2 Cl adsorbed. Molecules' shapes and spins were searched with the learned potential OrbMol-v2. DFT relaxed the lowest one or few of each, and its own lowest is given. A lower form may exist."}, "known_errors": ["This sort of step hasn't been checked against measurements on surfaces.", "A search with twice the effort and another seed led DFT to a form of one of the changed surfaces over 0.1 eV lower in 11 of 46 repeated cases (by up to 1.33 eV). Those repeats were made without any deeper search. On halides, slabs with 1.5 to 2.1 times the atoms changed 12 cases' energies by 0.076 eV on average (2.1% of their mean size), and by at most 0.22. VASP, on the same structures and where it found the same total moments, changed 26 cases' energies by 0.035 eV on average (1.3% of their mean size), and by at most 0.18. A finer k-mesh changed 24 cases' energies by 0.007 eV on average (0.2% of their mean size), and by at most 0.08.", "With two or more ligands on the atom, one search alone can miss a far lower form. ", "Molecules and crystals passed our check of the changes between like cases, against measured or tabulated enthalpies, which include the vibrations that these energies lack. r²SCAN+rVV10's mean errors, with their shares of the enthalpies' mean size, were 0.17 eV (5%) for 19 sublimations of halides, 0.10 eV (9%) for 13 gaseous dimers and adducts, 0.31 eV (33%) for 9 gas reactions that each exchange two to four F for Cl (half of it from InF₃ alone) and 0.33 eV (35%) for 4 reactions that form gaseous acetylacetonates. In the first two groups its values mostly lie above the enthalpies. On r²SCAN+rVV10's structures the four shares were 4, 8, 50 and 52% in HSE06-D3(BJ); 11, 10, 39 and 46% in rev-vdW-DF2; 43, 42, 41 and 53% in RPBE; 4, 5, 35 and 24% in ωB97M-V.", "Energies are electronic ones, extrapolated to no smearing, with no zero-point, thermal or entropy terms and no spin–orbit coupling. They hold for this slab and coverage, and the slab's size wasn't varied for this case.", "These are differences between minima. No barrier was calculated, nor any decomposition of the ligands, and each gas is the one written molecule, though some would condense or form larger ones.", "A conversion counts from the free reagent and the bare surface, so it includes the binding of all that stays. The merely adsorbed reagent may lie far lower, so a negative value doesn't show that the oxide is etched."], "doubts": ["Some of these results are doubtful; see the notes after them."], "values": [{"quantity": "energy of the conversion", "definition": "[the starting surface] + TiCl₄ → [the surface with 1 Ti in place of its Co atom, and 2 Cl adsorbed] + CoCl₂", "eV": {"r²SCAN+rVV10": -1.12, "HSE06-D3(BJ)": -1.35, "rev-vdW-DF2": -1.22, "RPBE": -0.73}, "agreement": "The 3 methods with dispersion agree on the sign, and span 0.23 eV, or 21% of r²SCAN+rVV10's value. RPBE, without dispersion, has the same sign as r²SCAN+rVV10."}], "notes": ["In rev-vdW-DF2 a slab has next to no gap where r²SCAN+rVV10 gives it one, so those values are less sure.", "HSE06-D3(BJ)'s values are less sure, since the program warned of the starting surface and the surface with 1 Ti in place of its Co atom, and 2 Cl adsorbed (dispersion reference change).", "D3's coefficients for Co switch near these structures, by a step of about 0.08 eV for each such atom, so HSE06-D3(BJ)'s values, and any that build on them, are less sure."], "states": {"about": "All of these are r²SCAN+rVV10's, unless a key names another method. An atom's number is its place in the cell, and a bonded neighbour is any atom within about 1.3 times the sum of the covalent radii. Atoms' moments are Hirshfeld's. A slab's gap and edges are those of the whole thin slab at its k-points, surface states and underside included, so they aren't the material's own. Where a molecule has no bound empty level, its LUMO is a state of its box. The dipole is the whole cell's, and is positive where its positive end is on top. Numbers differ from state to state. Positions are those of the reacting atom, its ligands and their bonded neighbours, or of the atoms around a vacancy, with the vacuum along +z.", "each": [{"state": "the starting surface", "formula": "Co₆₄O₆₄", "bonded_neighbours_Å": {"Co55": "O103 2.09, O106 2.09, O81 2.10, O108 2.12, O105 2.12"}, "bonds_that_tie_it_to_the_surface_Å": {"Co55": [2.09, 2.09, 2.1, 2.12, 2.12]}, "bader_charges_e": {"Co55": 1.3}, "moments_muB": {"cell": 0.0, "Co55": 2.58, "sizes on the other Co": "2.53 to 2.58"}, "gap_eV": {"r²SCAN+rVV10": 1.05, "HSE06-D3(BJ)": 3.11}, "band_edges_from_the_vacuum_eV": {"r²SCAN+rVV10": {"highest_filled": -4.02, "lowest_empty": -2.96}, "HSE06-D3(BJ)": {"highest_filled": -5.07, "lowest_empty": -1.96}}, "dipole_e_Å": -0.01, "positions_Å": "Co55 2.99 6.04 12.30; O81 2.99 5.98 10.21; O103 1.49 7.51 12.33; O105 1.49 4.53 12.33; O106 4.48 7.51 12.33; O108 4.48 4.53 12.33"}, {"state": "TiCl₄", "formula": "TiCl₄", "bonded_neighbours_Å": {"Ti1": "Cl3 2.17, Cl4 2.17, Cl5 2.17, Cl2 2.17"}, "bader_charges_e": {"Ti1": 2.03, "Cl5": -0.51}}, {"state": "the surface with 1 Ti in place of its Co atom, and 2 Cl adsorbed", "formula": "Co₆₃TiO₆₄Cl₂", "other_starts_relaxed_by_dft_lie_higher_by_eV": [0.01, 0.02, 0.08], "bonded_neighbours_Å": {"Ti128": "O104 1.91, O102 1.96, O105 2.04, O107 2.05, O80 2.24, Cl130 2.26"}, "bonds_that_tie_it_to_the_surface_Å": {"Ti128": [1.91, 1.96, 2.04, 2.05, 2.24]}, "ligands'_bonds_to_metal_atoms_Å": ["Cl: Cl129–Co50 2.49, Cl129–Co54 2.34", "Cl: Cl130–Ti128 2.26"], "bader_charges_e": {"Ti128": 2.25, "Cl129": -0.64, "Cl130": -0.61, "sum over the ligands": -1.25}, "moments_muB": {"cell": -3.0, "Ti128": -0.04, "sizes on the other Co": "2.52 to 2.60"}, "gap_eV": {"r²SCAN+rVV10": 0.99, "HSE06-D3(BJ)": 3.12}, "band_edges_from_the_vacuum_eV": {"r²SCAN+rVV10": {"highest_filled": -5.0, "lowest_empty": -4.01}, "HSE06-D3(BJ)": {"highest_filled": -6.15, "lowest_empty": -3.03}}, "dipole_e_Å": -0.81, "positions_Å": "Co50 -0.06 5.83 12.52; Co54 -0.08 2.99 12.48; O80 3.02 6.02 10.26; O102 1.62 7.41 12.33; O104 1.72 4.65 12.21; O105 4.45 7.45 12.24; O107 4.45 4.59 12.26; Ti128 3.01 6.04 12.50; Cl129 -0.05 4.25 14.45; Cl130 3.18 6.04 14.75"}, {"state": "CoCl₂", "formula": "CoCl₂", "bonded_neighbours_Å": {"Co1": "Cl2 2.06, Cl3 2.06"}, "bader_charges_e": {"Co1": 1.06, "Cl2": -0.53, "Cl3": -0.53}, "moments_muB": {"molecule": 3.0, "Co1": 2.58, "Cl2": 0.21, "Cl3": 0.21}, "homo_lumo_gap_eV": {"r²SCAN+rVV10": 1.79, "HSE06-D3(BJ)": 4.3}, "positions_Å": "Co1 8.00 8.01 8.01; Cl2 9.47 9.05 7.00; Cl3 6.54 6.96 9.01"}]}, "notes_on_the_results": {"doubts": ["The single point of the surface with 1 Ti in place of its Co atom, and 2 Cl adsorbed has a force of 0.17 eV/Å, where the run that made its structure had 0.02."]}, "run_times": ["r²SCAN+rVV10 relaxation in our DFT code, with the learned potential PET-MAD choosing the steps, 5 runs (128 to 130 atoms): 1,036 to 4,021 s each on 16 vCPUs (AMD EPYC).", "r²SCAN+rVV10 single point in our DFT code, with a search for lower electronic states, 5 runs (128 to 130 atoms): 737 to 2,638 s each on 16 vCPUs (AMD EPYC, Intel Xeon).", "search for low forms with the learned potential PET-MAD and D3(BJ), 4 runs (129 to 130 atoms): 1,261 to 2,428 s each on 16 vCPUs (AMD EPYC).", "search for low forms with the learned potential PET-MAD and D3(BJ) (128 atoms): 2,340 s on 32 vCPUs (AMD EPYC).", "rev-vdW-DF2 single point in our DFT code, with a search for lower electronic states, 2 runs (128 to 130 atoms): 273 to 464 s each on 16 vCPUs (AMD EPYC).", "RPBE single point in our DFT code, with a search for lower electronic states, 2 runs (128 to 130 atoms): 866 to 946 s each on 16 vCPUs (AMD EPYC).", "HSE06-D3(BJ) single point in our DFT code, with a search for lower electronic states, 2 runs (128 to 130 atoms): 78 to 93 s each on one H200.", "search for a molecule's low forms with the learned potential OrbMol-v2, 2 runs (3 to 5 atoms): 11 to 16 s each on 8 vCPUs (AMD EPYC).", "r²SCAN+rVV10 relaxation of a molecule in our DFT code, with the learned potential OrbMol-v2 choosing the steps, 2 runs (3 to 5 atoms): 15 to 84 s each on 16 vCPUs (AMD EPYC).", "r²SCAN+rVV10 single point of a molecule in our DFT code, with a search for lower electronic states, 2 runs (3 to 5 atoms): 44 to 79 s each on 8 vCPUs (AMD EPYC).", "rev-vdW-DF2 single point of a molecule in our DFT code, with a search for lower electronic states, 2 runs (3 to 5 atoms): 27 to 40 s each on 8 vCPUs (AMD EPYC).", "RPBE single point of a molecule in our DFT code, with a search for lower electronic states, 2 runs (3 to 5 atoms): 11 to 25 s each on 8 vCPUs (AMD EPYC).", "HSE06-D3(BJ) single point of a molecule in our DFT code, with a search for lower electronic states (5 atoms): 10 s on one H100.", "ωB97M-V single point of a molecule in our DFT code, with a search for lower electronic states, 2 runs (3 to 5 atoms): 16 to 27 s each on one H200.", "anneals by molecular dynamics, and relaxations with a learned potential, and not DFT (130 atoms): 106 s on one shared H100.", "HSE06-D3(BJ) single point of a molecule in our DFT code, with a search for lower electronic states (3 atoms): 17 s on one H200."]}